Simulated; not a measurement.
{"formula": "Pb2MoO5", "space_group": "C2/m", "property": "dielectric response", "method": {"name": "r²SCAN perturbation theory, at 0 K", "program": "dft", "known_error": "In our tests of r²SCAN on salts of Pb or Bi, without spin–orbit coupling, the static permittivity was typically 17% from the measured one and up to 68% (12 crystals), and no electronic permittivity under 10 was compared with a measurement."}, "notes": ["The indices and the reflectance, at normal incidence, hold well below the gap and above the vibrations, and the polarisability is by Clausius and Mossotti's relation. A single permittivity is a mean over directions, and the single index and the reflectance follow from the mean electronic permittivity. The principal indices are listed lowest first, and the birefringence is their spread.", "Tensors have x along a and y in the plane of a and b, and a Born tensor is that of the atom at its site's listed position, with a row for each direction of the field. An element's sites are numbered in the structure's order.", "The listed frequencies are harmonic, at Γ and transverse, with each degenerate set given once. Stability away from Γ wasn't calculated.", "The remaining notes are on the crystal's structure and ground state.", "In a wide-gap oxide of Ti, V, Nb, Ta, Mo or W, the gap in r²SCAN is typically 0 to 15% below the measured edge of absorption, by our tests."], "structure": {"cell": {"a": 14.26, "b": 5.818, "c": 7.358, "beta": 113.52}, "sites": [["Pb", "4i", 0.0122, 0, 0.2545], ["Pb", "4i", 0.364, 0, 0.8868], ["Mo", "4i", 0.3312, 0, 0.3395], ["O", "4g", 0, 0.247, 0], ["O", "4i", 0.2008, 0, 0.3031], ["O", "4i", 0.4102, 0, 0.599], ["O", "8j", 0.1449, 0.2578, 0.7795]], "relaxed_in": "r²SCAN", "starting_structure": "a measured one from the Crystallography Open Database"}, "values": {"static_permittivity": 20.1, "electronic_permittivity": 4.39, "ionic_permittivity": 15.7, "refractive_index": 2.09, "principal_refractive_indices": [2.052, 2.06, 2.169], "birefringence": 0.117, "reflectance_below_the_gap": 0.125, "electronic_polarisability_Å3_per_formula_unit": 17.7, "static_permittivity_tensor": [[18.9, 0, -3.9], [0, 26.7, 0], [-3.9, 0, 14.7]], "electronic_permittivity_tensor": [[4.39, 0, -0.24], [0, 4.24, 0], [-0.24, 0, 4.53]], "born_charges_e": [{"site": "Pb1", "mean": 3.41, "tensor": [[3.6, 0, -0.31], [0, 3.66, 0], [-0.68, 0, 2.96]]}, {"site": "Pb2", "mean": 3.08, "tensor": [[3.23, 0, -0.06], [0, 2.85, 0], [-0.28, 0, 3.17]]}, {"site": "Mo", "mean": 4.12, "tensor": [[4.18, 0, -0.64], [0, 3.52, 0], [0.51, 0, 4.66]]}, {"site": "O1", "mean": -2.69, "tensor": [[-2.13, 0, -0.03], [0, -3.21, 0], [-0.09, 0, -2.74]]}, {"site": "O2", "mean": -1.99, "tensor": [[-4.22, 0, -0.5], [0, -0.99, 0], [-0.66, 0, -0.76]]}, {"site": "O3", "mean": -2.14, "tensor": [[-1.0, 0, 0.16], [0, -1.02, 0], [0.03, 0, -4.39]]}, {"site": "O4", "mean": -1.89, "tensor": [[-1.83, -1.15, 0.69], [-1.02, -2.4, 0.64], [0.58, 0.82, -1.45]]}], "infrared_active_frequencies_cm-1": [52, 67, 68, 72, 86, 94, 99, 134, 135, 277, 293, 296, 310, 316, 322, 388, 408, 802, 808, 809, 912], "permittivity_that_each_adds": [6.11, 1.24, 0.03, 0.04, 1.67, 3.36, 0.03, 0.16, 0.25, 0.44, 0.06, 0.03, 0.29, 0.51, 0.05, 0.39, 0.35, 0.28, 0.18, 0.28, 0.01], "other_optical_frequencies_cm-1": [35, 40, 50, 62, 77, 80, 91, 94, 107, 109, 130, 147, 289, 292, 317, 318, 336, 346, 349, 475, 781, 808, 814, 912], "highest_polar_longitudinal_frequency_cm-1": 917}, "measured": ["Measured: refractive index 2.226 (mean index).", "Measured: refractive index 2.18 (single crystal, at 633 nm)."], "ground_state": {"method": "r²SCAN", "program": "dft", "energy_above_hull_meV_per_atom": 0, "magnetic_order": "none"}, "notes_on_the_results": {"notes": ["Of the 15.7 that the ions add to the mean permittivity, 6.11 comes from the vibration at 52 cm⁻¹ (kinetic energy 37% Mo, 37% O and 25% Pb), 3.36 from that at 94 cm⁻¹ (50% Pb, 29% Mo and 22% O) and 1.67 from that at 86 cm⁻¹ (38% Mo, 35% O and 27% Pb). The polar vibrations' mean frequency, weighted by what each adds and taken over inverse squares, is 70 cm⁻¹.", "The lowest optical vibration's kinetic energy is 59% Pb and 38% O, and the highest one's 99% O.", "The structure's symmetry forbids piezoelectricity."]}, "run_times": {"this_property": ["r²SCAN DFPT Γ-point phonons, permittivity and Born charges with their ground state (16 atoms, 36 k-points, further k-points of its own for the field's response): 61 s on 16 vCPUs (Intel Xeon).", "r²SCAN DFPT Γ-point phonons with their ground state (16 atoms, 135 k-points): 61 s on 16 vCPUs (AMD EPYC).", "Together these used 33 vCPU-minutes."]}}